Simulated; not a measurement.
{"reaction": "GaMe(OMe)2 → Ga(OMe)2 + Me", "what": "Loss of Me from dimethoxo(methyl)gallium as a radical, in the gas", "ligands": {"Me": "methyl", "OMe": "methoxo"}, "about": "Each species is calculated as one uncharged molecule in vacuum, in its lowest form found, whatever its form in a real solid, liquid or vapour. Molecules are chosen to fill series, and some have never been made.", "series": ["Loss of Me from MMe(OMe)2 as a radical, in the gas", "Loss of Me from GaMeZ2 as a radical, in the gas", "Loss of Me from GaMeₙ(OMe)₃₋ₙ as a radical, in the gas"], "method": {"program": "The DFT code, in Gaussian basis sets, with all electrons and scalar relativity (X2C).", "structures": "Shapes, conformers and spins were searched with the learned potential OrbMol-v2. The lowest few of each spin were then relaxed in PBE0-D3(BJ), which also gave the harmonic vibrations. That used x2c-TZVPPall on C and H, and the energies' basis on other atoms.", "energies": "Single points on those structures, each with a search for lower electronic states, in x2c-TZVPPall (quadruple zeta from K on) with added diffuse functions, and with no counterpoise correction. Open shells are unrestricted, and so is a singlet where that lowers it. Each species has the spin that is lowest in ωB97M-V, which is the main method. ωB97M(2) is a double hybrid.", "CCSD(T)": "On restricted Hartree–Fock orbitals, in x2c-TZVPPall, plus MP2's change on going to x2c-QZVPPall with added diffuse functions. Hf to Hg instead have cc-pwCVTZ-PP and cc-pwCVQZ-PP, with core potentials. The valence is correlated, with any shells just under it, and the rest is frozen. It isn't extrapolated to a complete basis.", "thermal_terms": "An ideal gas at 1 bar, of rigid rotors with PBE0-D3(BJ)'s unscaled harmonic vibrations. The entropy of modes under about 100 cm⁻¹ is damped by Grimme's formula. Only one conformer counts, so entropies and free energies of floppy molecules are rough. All the methods share these terms, and the spin–orbit shift.", "charges_and_bond_orders": "Intrinsic charges and spin populations come from the DFT code's own form of intrinsic atomic orbitals, and bond orders are Wiberg–Mayer indices in similar orbitals.", "spin_orbit_coupling": "Only degenerate radicals' first-order lowering is counted, from their PBE0 orbitals, or for a free atom from the DFT code's built-in PBE atom."}, "check_against_measurements": "This reaction counts as unchecked, as the check had too few cases like it. On 36 measured main-group bond enthalpies (nearly all to H, halogens or alkyls, and none of them to Ga or In), ωB97M-V is off by a mean of 10 kJ/mol (3.1%), and passes the marks that were set beforehand.", "check_of_the_search": "Of 139 random reactions that were searched again, with 2.5 times the effort and other random starts, 0 of 263 species and 2 of 32 saddles came out over 4 kJ/mol lower. The largest fall in a barrier was 41 kJ/mol (13%). The reaction enthalpies moved by a mean of 0.1 kJ/mol (0.04%). That leaves out 1 whose repeat hadn't ended.", "products_less_reactants": {"enthalpy_at_298_K_kJ_per_mol": {"ωB97M-V": 321.4, "PBE0-D3(BJ)": 309.1, "r²SCAN-D4": 290.8, "ωB97M(2)": 325.5, "CCSD(T)": 327.0}, "agreement": "The 5 values agree on its sign. They span 36 kJ/mol, or 11% of ωB97M-V's.", "its_parts_kJ_per_mol": {"ωB97M-V electronic energy": 335.8, "spin–orbit shift": 0.0, "PBE0-D3(BJ) zero-point energy": -19.2, "heating to 298 K": 4.8}, "PBE0-D3(BJ)_entropy_at_298_K_J_per_mol_K": 155, "ωB97M-V_Gibbs_energy_at_1_bar_kJ_per_mol": {"298 K": 275, "500 K": 243, "700 K": 211}, "D3(BJ)_dispersion's_part_of_PBE0's_value_kJ_per_mol": 5.9}, "the_broken_bond_in_PBE0-D3(BJ)": {"ligand": "Me", "distances_Å": {"Ga–C": 1.933}, "bond_order": 0.9, "relaxed_force_constant_N_per_m": 251, "ligand's_intrinsic_charge_e": -0.26, "ligand's_Bader_charge_e": -0.34, "electronic_energy_to_part_the_unrelaxed_fragments_kJ_per_mol": 361, "their_relaxation_afterwards_kJ_per_mol": {"the rest": -6, "the ligand": -32}}, "ceilings_on_the_rate": {"method": "A rough ceiling, as no path was searched: the equilibrium constant, times the rate at which the two products would rejoin if every collision of hard spheres 5 Å across did so, and at most kT/h. A barrier to rejoining, a change of spin or the need to line up makes the real rate lower, perhaps by powers of ten. It's the forward rate alone, in the high-pressure limit, so a small molecule at a reactor's pressure can be far slower, and a surface far faster. The rates aren't checked against measurements, and an error of 10 kJ/mol changes one 8-fold at 300 °C. The methods share their entropies, whose error can be tenfold too, and isn't in the spread.", "200 °C": {"log10_of_the_rate_per_s": {"ωB97M-V": -17.3, "PBE0-D3(BJ)": -16.0, "r²SCAN-D4": -13.9, "ωB97M(2)": -17.8, "CCSD(T)": -17.9}, "spread_across_methods_in_powers_of_ten": 4.0, "in_ωB97M-V": {"set_by": "the products' parting", "ΔH_kJ_per_mol": 322, "log10_of_the_prefactor_of_exp(−ΔH/RT)_per_s": 18.2}}, "300 °C": {"log10_of_the_rate_per_s": {"ωB97M-V": -11.1, "PBE0-D3(BJ)": -10.0, "r²SCAN-D4": -8.3, "ωB97M(2)": -11.5, "CCSD(T)": -11.6}, "spread_across_methods_in_powers_of_ten": 3.3, "in_ωB97M-V": {"set_by": "the products' parting", "ΔH_kJ_per_mol": 321, "log10_of_the_prefactor_of_exp(−ΔH/RT)_per_s": 18.1}}, "400 °C": {"log10_of_the_rate_per_s": {"ωB97M-V": -6.8, "PBE0-D3(BJ)": -5.8, "r²SCAN-D4": -4.4, "ωB97M(2)": -7.1, "CCSD(T)": -7.2}, "spread_across_methods_in_powers_of_ten": 2.8, "in_ωB97M-V": {"set_by": "the products' parting", "ΔH_kJ_per_mol": 320, "log10_of_the_prefactor_of_exp(−ΔH/RT)_per_s": 18.1}}}, "species": [{"species": "GaMe(OMe)2", "name": "dimethoxo(methyl)gallium", "formula": "C3H9GaO2", "spin": "singlet", "starts_relaxed": {"by the learned potential": 32, "by DFT, until clearly higher": 2}, "in_PBE0-D3(BJ)": {"bonds_to_the_centre": [{"ligand": "Me", "count": 1, "distances_Å": {"Ga–C": 1.933}, "bond_order": 0.9, "relaxed_force_constant_N_per_m": 251, "ligand's_intrinsic_charge_e": -0.26}, {"ligand": "OMe", "count": 1, "distances_Å": {"Ga–O": 1.781}, "bond_order": 0.81, "relaxed_force_constant_N_per_m": 356, "ligand's_intrinsic_charge_e": -0.45}, {"ligand": "OMe", "count": 1, "distances_Å": {"Ga–O": 1.768}, "bond_order": 0.86, "relaxed_force_constant_N_per_m": 384, "ligand's_intrinsic_charge_e": -0.43}], "angles_degrees": {"C–Ga–O": [123, 126], "O–Ga–O": [112]}, "centre's_charge_e": {"intrinsic": 1.14, "Bader": 1.65}, "dipole_moment_D": 1.94, "highest_filled_level_eV": -7.47, "orbital_gap_eV": 6.92, "zero_point_energy_kJ_per_mol": 313.4, "entropy_at_298_K_J_per_mol_K": 418, "strongest_harmonic_infrared_bands_[cm⁻¹,km/mol]": [[627, 95], [1120, 296], [1134, 119], [2986, 92], [3010, 95]], "atoms_Å": "Ga 0.000 0.000 0.000; C 1.363 -0.099 1.366; H 2.335 -0.312 0.919; H 1.435 0.850 1.898; H 1.117 -0.888 2.076; C 0.973 2.121 -1.545; O -0.027 1.157 -1.354; H 0.535 3.125 -1.533; H 1.760 2.093 -0.779; H 1.454 1.977 -2.518; C -2.392 -1.006 -1.034; O -1.399 -1.081 -0.038; H -2.453 -1.962 -1.565; H -3.365 -0.814 -0.571; H -2.200 -0.218 -1.769"}}, {"species": "Ga(OMe)2", "name": "dimethoxogallium", "formula": "C2H6GaO2", "spin": "doublet", "⟨S²⟩_in_ωB97M-V": 0.755, "starts_relaxed": {"by the learned potential": 32, "by DFT, until clearly higher": 2}, "in_PBE0-D3(BJ)": {"bonds_to_the_centre": [{"ligand": "OMe", "count": 2, "distances_Å": {"Ga–O": 1.791}, "bond_order": 0.92, "relaxed_force_constant_N_per_m": 309, "ligand's_intrinsic_charge_e": -0.4}], "angles_degrees": {"O–Ga–O": [112]}, "centre's_charge_e": {"intrinsic": 0.8, "Bader": 1.19}, "centre's_intrinsic_spin_population": 0.66, "dipole_moment_D": 2.12, "highest_filled_level_eV": -6.27, "orbital_gap_eV": 3.05, "zero_point_energy_kJ_per_mol": 216.0, "entropy_at_298_K_J_per_mol_K": 378, "strongest_harmonic_infrared_bands_[cm⁻¹,km/mol]": [[552, 48], [587, 73], [1115, 407], [3003, 214], [3063, 92]], "atoms_Å": "Ga 0.000 0.000 0.000; C 2.316 -0.580 -1.550; O 1.535 0.355 -0.852; H 1.758 -1.081 -2.349; H 3.148 -0.042 -2.011; H 2.735 -1.347 -0.891; C -1.870 1.519 1.516; O -0.676 1.465 0.778; H -2.745 1.251 0.914; H -1.848 0.870 2.398; H -2.004 2.547 1.860"}}, {"species": "Me", "name": "methyl radical", "formula": "CH3", "smiles": "[CH3]", "spin": "doublet", "⟨S²⟩_in_ωB97M-V": 0.753}], "run_times": ["search over shapes, conformers and spins, with the learned potential OrbMol-v2, 3 runs (4 to 15 atoms): 14 to 97 s each on 4 vCPUs (AMD EPYC).", "PBE0-D3(BJ) relaxations and vibrations, in the DFT code (15 atoms): 129 s on 8 vCPUs (AMD EPYC).", "single points in four functionals, with PBE0's charges and bond orders, in the DFT code (15 atoms): 57 s on 8 vCPUs (AMD EPYC).", "PBE0-D3(BJ) relaxations and vibrations, in the DFT code, 2 runs (4 to 11 atoms): 14 to 215 s each on 4 vCPUs (AMD EPYC, Intel Xeon).", "single points in four functionals, with PBE0's charges and bond orders, in the DFT code, 2 runs (4 to 11 atoms): 15 to 68 s each on 4 vCPUs (AMD EPYC).", "CCSD(T) in a triple-zeta basis, and MP2 in a quadruple-zeta one, in the DFT code, 2 runs (11 to 15 atoms): 93 to 149 s each on 16 vCPUs (AMD EPYC, Intel Xeon).", "CCSD(T) in a triple-zeta basis, and MP2 in a quadruple-zeta one, in the DFT code (4 atoms): 4 s on 4 vCPUs (AMD EPYC).", "PBE0-D3(BJ) single points of the two unrelaxed fragments, in the DFT code (11 atoms): 10 s on 4 vCPUs (AMD EPYC)."]}